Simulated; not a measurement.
{"formula": "SnP3", "space_group": "R-3m", "property": "electron–phonon coupling and superconductivity", "method": {"name": "Harmonic phonons and their coupling to the electrons by linear response in r²SCAN, without spin–orbit coupling, and then the isotropic Eliashberg equations, with an assumed μ* of 0.13, the conventional value (arXiv:cond-mat/9604124), which we take at the phonons' root mean square energy", "program": "dft", "known_error": "In our tests on 39 superconductors it gave 0.3 to 5.5 times the measured transition temperature, and typically 1.3 times, on 20 its λ was typically 1.5 times the value inferred from experiment, and a few metals that hardly superconduct, or don't, got transitions of up to 12 K."}, "notes": ["The mesh of phonons stands for a supercell 11 Å wide. The electrons' smearing of 0.4 eV, with which the phonons were calculated, can hide a weak charge-density wave. For the sums over the Fermi surface, the phonons and their coupling were interpolated onto a much denser mesh.", "A transition temperature of zero means that none was found down to 0.1 K.", "Our own script gets the gap at 0 K, which is Δ and not 2Δ, from the isotropic transition by Mitrović's fit, the coherence length from that gap, and the penetration depth from λ and the plasma energy, as means over directions for a crystal without defects."], "caution": "Some of these results are doubtful; see the notes after them.", "values": {"electron_phonon_coupling_lambda": 0.36, "lambda_by_the_element_that_moves": {"Sn": 0.13, "P": 0.23}, "three_lowest_branches_share_of_lambda_percent": 22, "most_strongly_coupled_share_of_the_zone_that_gives_half_of_lambda_percent": 42, "superconducting_temperature_K": 0.12, "superconducting_temperature_at_other_mu_star_K": {"0.10": 0.36, "0.16": 0}, "superconducting_temperature_anisotropic_K": 0.18, "superconducting_temperature_by_mcmillans_formula_K": 0.14, "superconducting_temperature_by_allen_and_dynes_formula_K": 0.15, "superconducting_gap_meV": 0.018, "london_penetration_depth_nm": 62, "coherence_length_nm": 6300, "sommerfeld_coefficient_with_phonon_enhancement_mJ_per_K2_per_mol_of_formula_units": 2.7, "states_of_both_spins_at_fermi_level_per_eV_per_atom": 0.21, "plasma_energy_eV": 3.7, "root_mean_square_fermi_speed_1e6_m_per_s": 0.72, "coupling_weighted_logarithmic_mean_phonon_energy_meV": 18, "coupling_weighted_root_mean_square_phonon_energy_meV": 25, "lambda_times_mean_square_phonon_energy_meV2": 220, "phonon_energy_below_which_half_of_lambda_lies_meV": 18, "highest_phonon_energy_meV": 52}, "structure": {"cell": {"a": 7.401, "c": 10.769}, "sites": [["Sn", "6c", 0, 0, 0.2456], ["P", "18h", 0.1532, 0.8468, 0.5481]], "relaxed_in": "r²SCAN", "starting_structure": "a measured one from the Crystallography Open Database"}, "ground_state": {"method": "r²SCAN", "program": "dft", "energy_above_hull_meV_per_atom": 4, "magnetic_order": "none"}, "notes_on_the_results": {"notes": ["The anisotropic transition temperature is from equations that let the gap vary over the Fermi surface, and follow the density of states away from the Fermi level. At a quarter of that temperature, the middle 90% of the states at the Fermi level have gaps of 0.013 to 0.032 meV, a spread of 78% of their mean. With a transition under 1 K, that spread is unsure, and isn't among the values.", "With an eighth of the points on the mesh for the Fermi surface, λ comes out 1% higher, and the transition within 0.1 K. The full mesh's density of states is within 3% of the converged one. The phonons' own mesh wasn't refined."]}, "run_times": {"this_property": ["r²SCAN single point (8 atoms, 54 k-points): 3 s on 4 vCPUs (AMD EPYC).", "r²SCAN relaxation, 2 runs (8 atoms, 5 steps): 7 s (256 k-points) and 9 s (9×9×9 k-mesh) on 16 vCPUs (AMD EPYC).", "r²SCAN DFPT electron–phonon coupling with its ground state, Boltzmann resistivity and Eliashberg equations (8 atoms, 6×6×6 k-mesh, 2×2×2 q-mesh, 16×16×16 fine k- and q-mesh): 12 min on 16 vCPUs (AMD EPYC).", "Together these used 3.3 vCPU-hours."]}}